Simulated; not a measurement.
{"formula": "Ti3GaCN", "space_group": "P-3m1", "property": "plasma frequency and Fermi velocity", "method": {"name": "r²SCAN", "program": "The DFT code and BoltzTraP2 26.3.1", "known_error": "In our tests on 28 metals, its plasma frequencies missed the measured ones by 13% in the median and were mostly too high, most of all in the magnets Fe and FeSn, at 1.7 and 2.6 times the measured."}, "notes": ["BoltzTraP2 interpolated the bands from 3186 irreducible k-points. The sums over the Fermi surface are at 300 K, without spin–orbit coupling. The plasma frequency is Drude's, unscreened. All electrons are taken to have one mean free path λ, which isn't calculated. Correlations that make electrons heavier are left out."], "structure": {"cell": {"a": 3.05, "c": 18.082}, "sites": [["Ti", "1a", 0, 0, 0], ["Ti", "1b", 0, 0, 0.5], ["Ti", "2d", "1/3", "2/3", 0.1279], ["Ti", "2d", "1/3", "2/3", 0.3687], ["Ga", "2c", 0, 0, 0.2473], ["C", "2d", "1/3", "2/3", 0.5716], ["N", "2d", "1/3", "2/3", 0.9313]], "relaxed_in": "r²SCAN", "starting_structure": "a calculated one from the Open Quantum Materials Database"}, "values": {"plasma_frequency_eV": 2.6, "rms_fermi_velocity_1e5_m_per_s": 2.74, "resistivity_times_mean_free_path_1e-16_ohm_m2": 21.2, "lowest_plasma_frequency_eV": 1.44, "highest_plasma_frequency_eV": 3.01, "resistivity_times_mean_free_path_along_best_axis_1e-16_ohm_m2": 15.9, "resistivity_times_mean_free_path_along_worst_axis_1e-16_ohm_m2": 65.8}, "ground_state": {"method": "r²SCAN", "program": "dft", "energy_above_hull_meV_per_atom": 14, "magnetic_order": "none"}, "notes_on_the_results": {"notes": ["The plasma frequency is 3.01 eV in the ab plane and 1.44 along c, with a root mean square of 2.60. On their own k-mesh, these sums have 0.42 states per eV and atom at the Fermi level.", "The resistivity times λ is 15.9 × 10⁻¹⁶ Ω m² in the ab plane and 65.8 along c, with a harmonic mean of 21.2."]}, "run_times": {"this_property": ["r²SCAN single point with band energies (12 atoms, 441 k-points, bands at 61 k-points): 19 s on 4 vCPUs (AMD EPYC).", "r²SCAN single point with band energies, 9 runs (12 atoms, 441 k-points): from 12 s (bands at 181 k-points) to 34 s (bands at 1,593 k-points) on 16 vCPUs (AMD EPYC), summing to 3.1 min.", "BoltzTraP2, band interpolation and Boltzmann transport, 4 runs (12 atoms, 7 bands): from 3 s (61 irreducible k-points) to 9 s (1,117 irreducible k-points) on 4 vCPUs (AMD EPYC), summing to 18 s.", "BoltzTraP2, band interpolation and Boltzmann transport (12 atoms, 7 bands, 3,186 irreducible k-points): 43 s on 32 vCPUs (AMD EPYC).", "Together these used 76 vCPU-minutes."]}}